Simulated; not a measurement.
{"material": "A free film of rhombohedral (R3) HfO2 with (111) faces, 3 layers of cations thick, at its crystal's own lattice, bare", "series": ["A free film of HfO2 with faces that come from the fluorite cube's {111}, 3 layers of cations thick, at its crystal's own lattice, bare. What changes is the phase and its face.", "A free film of rhombohedral (R3) HfO2 with (111) faces, at its crystal's own lattice, bare. What changes is the thickness."], "method": "Plane-wave PAW DFT in VASP 6.6.1, with static nuclei and a 600 eV cutoff, on a neutral periodic film of Hf12O24 with 14 Å of vacuum and a dipole correction. It was cut from the crystal's r²SCAN+rVV10 structure (indexed on a cell of 5.103, 5.103 and 5.103 Å at 88.7°, 88.7° and 88.7°), with a face of 7.132 × 7.132 Å at 60.0°. Energies are on a 1×2 k-mesh that is shifted off Γ. Levels are on a 2×2 one with Γ, which can miss a band's edge, and so are HSE06's energies, as differences from r²SCAN+rVV10's. One-shot HSE06 is HSE06's energy and levels on r²SCAN+rVV10's orbitals, without self-consistency. There is no vibrational energy, substrate or electrode. The learned potential PET-MAD, with an electrostatic term of ours, relaxed 464 arrangements of a face on 1 cut between the layers of cations, with the inside held, and then 35 whole films. With its steps, r²SCAN+rVV10 relaxed 5 structures, and this is the lowest. The others ended +0.01, +0.01, +0.01 and +0.15 eV from it. One that only DFT keeps may have little or no barrier against leaving its phase. No larger cell was searched, and no other phase unless the film fell into it. Every atom was free, with no symmetry. The other functionals' values are single points on that structure and on its crystal's. By our own marks, a film keeps its phase if at most a twentieth of its middle layers' bonds break, as few are new, and as vectors they lie within 0.25 Å of the crystal's on average. A bond that moves by over 1.2 Å counts as broken.", "known_errors": ["r²SCAN+rVV10's bare surface energies, as means over Wulff shapes, against 17 measured on oxides, nearly all by calorimetry on powders: 28% off on average (our mark is 25%), and 7 are too large in size; the changes between them are 79% off (mark 50%), and 37 of 49 go the right way. This missed our marks. The measurements disagree too: monoclinic ZrO2 has 3.45 J/m² by its heat of solution (Radha et al., 2009), and 1.93 by that of adsorbing water (Drazin and Castro, 2015).", "r²SCAN+rVV10's shifts of the outer atoms, against 18 from diffraction on TiO2, Al2O3, MgO and ZnO: 64% off on average (our mark is 40%), and 12 are too large in size; 16 of 18 have the right sign. This missed our marks.", "The crystals' ionisation energies in HSE06, one-shot or self-consistent, against 9 from photoemission on oxides and GaN: 7% off on average (our mark is 10%), and 3 are too large in size; the changes between them are 71% off (mark 50%), and 24 of 27 go the right way. This missed our marks.", "A search with twice the effort, from another seed, found a lower form, by over 0.02 J/m², in 0 of 40 bare films that keep their phase. The largest gain was 0.00 J/m², or 0% of their mean surface energy.", "The records give the forms so found, but a film with no such start may have missed as much.", "In PBEsol, Quantum ESPRESSO's energies for each area differ from VASP's by 1.1% on average, in 82 of our bare films.", "On average over the 348 of our bare HfO2 films that had both, one-shot HSE06 differs from self-consistent HSE06 by 0.3% in the energy for each area, +0.05 eV (+0.6%) in the ionisation energy and +0.13 eV (+2.5%) in the gap.", "Another code, our DFT code, with its own PAW files, puts the polar, antipolar and tetragonal crystals' r²SCAN+rVV10 energies over the monoclinic's within 2.1 meV per cation of VASP's, and within 3.5%."], "doubts": ["Some of these results are doubtful; see the notes after them."], "thickness_at_the_crystal's_density_nm": 0.9, "r²SCAN+rVV10_phase": "Of the 53 bonds that its middle has as cut, it has broken 0, and it has made 7 new. As vectors they lie 0.40 Å from the crystal's. The coordination there is 7.5. So it has left its phase, as it was cut. Of the compound's crystals that we calculated, each turned and strained to fit, the nearest to its middle is tetragonal (P4₂/nmc), with the atoms a root-mean-square 0.07 Å off, and the next is cubic (Fm-3m), at 0.12 Å.", "energies": {"about": "The film's energy over that of its crystal, for the area of its two faces, so it's their mean.", "excess_energy_J_per_m2": {"r²SCAN+rVV10": 1.356, "r²SCAN": 1.134, "PBEsol": 1.055, "LDA": 1.255, "one-shot HSE06": 1.023, "HSE06": 1.019, "spread_as_percent_of_the_main_value": 25}, "the_compound's_usual_phase": "monoclinic (P2₁/c)", "the_film's_energy_over_that_phase's_crystal_meV_per_cation": {"r²SCAN+rVV10": 810.4, "r²SCAN": 723.2, "PBEsol": 675.7, "LDA": 757.9, "one-shot HSE06": 679.7, "HSE06": 678.0}, "its_own_crystal's_part_of_that_meV_per_cation": {"r²SCAN+rVV10": 189.1, "r²SCAN": 203.7, "PBEsol": 192.5, "LDA": 182.9, "one-shot HSE06": 211.0, "HSE06": 210.9}}, "r²SCAN+rVV10_stress": {"about": "The film's stress beyond its crystal's, as the mean of its two faces. It's positive where a face would shrink, and x is along the cell's first axis.", "excess_stress_N_per_m": {"xx": 5.1, "yy": 5.6, "xy": -0.43}}, "r²SCAN+rVV10_polarisation": {"the_crystal's_bound_charge_by_formal_charges": "1.14 e on each face of the cell (41 μC/cm²), positive on the top"}, "levels_eV": {"the_top's_vacuum_over_the_bottom's": {"r²SCAN+rVV10": 0.0, "r²SCAN": 0.0, "PBEsol": 0.0, "LDA": 0.0, "HSE06": 0.0}, "about_the_edges": "Against the vacuum beside each face. The film's own edges are its last filled and first empty levels, wherever in the film they lie.", "the_film's_own_edges": {"r²SCAN+rVV10": {"top": {"ionisation_energy": 7.22, "electron_affinity": 2.4}, "bottom": {"ionisation_energy": 7.22, "electron_affinity": 2.4}, "gap": 4.82}, "one-shot HSE06": {"top": {"ionisation_energy": 7.96, "electron_affinity": 1.88}, "bottom": {"ionisation_energy": 7.96, "electron_affinity": 1.88}, "gap": 6.08}, "HSE06": {"top": {"ionisation_energy": 7.9, "electron_affinity": 1.94}, "bottom": {"ionisation_energy": 7.9, "electron_affinity": 1.94}, "gap": 5.96}}}, "r²SCAN+rVV10_structure": {"about": "Coordinations are Hoppe's effective ones, with their weighted bond lengths. An anion's charge is Bader's, with its hydrogens'. A face's anions are those down to 1.2 Å under its outer layer of cations.", "space_group_within_0.05_A": "P2_1/m", "its_cut_leaves_two_like_faces": false, "the_crystal": {"coordination": 6.8, "bond_A": 2.134, "bader_charge_e": 2.67, "anions": ["4 O on 3 cations at 2.08 Å, -1.32 e", "4 O on 4 cations at 2.19 Å, -1.35 e"]}, "layers_of_cations_from_the_top": {"coordination": [6.5, 7.5, 6.5], "bond_A": [2.165, 2.159, 2.165], "bader_charge_e": [2.67, 2.69, 2.67]}, "spacings_between_them_A": [2.892, 2.892], "their_changes_from_the_crystal's_percent": [-4.0, -4.0], "each_face's_anions_and_any_foreign_ones_inside": {"top": ["4 O on 3 cations at 2.21 Å, -1.35 e", "4 O on 4 cations at 2.18 Å, -1.34 e"], "bottom": ["4 O on 3 cations at 2.21 Å, -1.35 e", "4 O on 4 cations at 2.18 Å, -1.34 e"]}, "cell_A": [[7.132, 0.0, 0.0], [3.566, 6.176, 0.0], [0.0, 0.0, 21.5]], "fractional_positions": {"O": "0.6527 0.1482 0.6748; 0.1524 0.6484 0.6746; 0.6712 0.6656 0.6675; 0.1709 0.1659 0.6675; 0.3181 0.8125 0.6043; 0.8177 0.3123 0.6042; 0.3398 0.3345 0.5958; 0.8391 0.8351 0.5958; 0.9874 0.4824 0.5388; 0.4870 0.9825 0.5387; 0.0085 0.0027 0.5306; 0.5081 0.5030 0.5305; 0.6543 0.1488 0.4694; 0.1540 0.6488 0.4693; 0.6750 0.6695 0.4612; 0.1744 0.1700 0.4612; 0.3225 0.8174 0.4042; 0.8221 0.3175 0.4041; 0.3447 0.3391 0.3957; 0.8444 0.8393 0.3957; 0.9913 0.4860 0.3325; 0.4911 0.9860 0.3324; 0.0092 0.0041 0.3253; 0.5087 0.5046 0.3252", "Hf": "0.9988 0.4938 0.6361; 0.4989 0.9938 0.6361; 0.9945 0.9884 0.6329; 0.4946 0.4884 0.6329; 0.3326 0.8272 0.5013; 0.8327 0.3272 0.5013; 0.3298 0.3245 0.4987; 0.8298 0.8245 0.4987; 0.6683 0.1628 0.3671; 0.1684 0.6629 0.3671; 0.6633 0.6582 0.3639; 0.1633 0.1582 0.3639"}}, "notes_on_the_results": {"doubts": ["This film has left the phase that it was cut from, so its values are those of what it became, and its energy for each area isn't that phase's surface energy. "]}, "run_times": ["a crystal's r²SCAN+rVV10 relaxation in VASP, with steps from PET-MAD, 6 runs (12 atoms): 264 to 519 s each on 8 vCPUs (AMD EPYC).", "a search of the faces with the learned potential PET-MAD, 2 runs (36 atoms): 239 to 760 s each on 16 vCPUs (AMD EPYC, Intel Xeon).", "a film's r²SCAN+rVV10 relaxation in VASP, with steps from PET-MAD, 5 runs (36 atoms): 428 to 1,476 s each on 16 vCPUs (AMD EPYC).", "a film's single points in VASP, in r²SCAN+rVV10, r²SCAN, PBEsol and the LDA, with Bader's charges by critic2 (36 atoms): 463 s on 16 vCPUs (AMD EPYC).", "a film's one-shot HSE06 single point in VASP, after one in r²SCAN+rVV10 (36 atoms): 366 s on 16 vCPUs (Intel Xeon).", "a film's HSE06 single point in VASP, after one in r²SCAN+rVV10 (36 atoms): 1,827 s on 32 vCPUs (AMD EPYC).", "a crystal's single points in VASP, in r²SCAN+rVV10, r²SCAN, PBEsol and the LDA, with Bader's charges by critic2, 2 runs (12 atoms): 163 to 290 s each on 8 vCPUs (AMD EPYC).", "a crystal's one-shot HSE06 single point in VASP, after one in r²SCAN+rVV10, 3 runs (12 atoms): 122 to 170 s each on 8 vCPUs (AMD EPYC).", "a crystal's HSE06 single point in VASP, after one in r²SCAN+rVV10, 3 runs (12 atoms): 579 to 684 s each on 32 vCPUs (AMD EPYC, Intel Xeon).", "a crystal's r²SCAN+rVV10 relaxation in VASP, with steps from PET-MAD, 3 runs (12 to 24 atoms): 415 to 482 s each on 16 vCPUs (AMD EPYC).", "a crystal's single points in VASP, in r²SCAN+rVV10, r²SCAN, PBEsol and the LDA, with Bader's charges by critic2 (12 atoms): 176 s on 16 vCPUs (AMD EPYC)."]}